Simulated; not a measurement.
{"formula": "TaFe4Co", "space_group": "F-43m", "property": "relaxed structure and formation energy", "method": {"name": "r²SCAN", "program": "dft", "known_error": "On magnetic metals in our tests, it missed measured formation enthalpies by 0.08 eV per atom and volumes by 2% on average. Its competing phases and elements may have used any of our builds. Put on one zero, their energies agreed within 0.13 meV per atom in nine of ten, but about one magnetic run in fifty ended in another state."}, "notes": ["A learned potential took the relaxation's first steps, and DFT finished it. No distortion of lower symmetry was looked for, except any that an order of spins or orbitals brings, so the crystal may be unstable against one.", "The values with spin–orbit coupling rest on a further run, with no atom moved and the spins started along c. All the others leave it out.", "The hull is built from a list of measured and predicted phases of these elements, in the same method. Most of those were relaxed by a learned potential and then loosely by DFT, which in a few left the potential's cell as it was.", "In our tests the cohesive energies of 22 transition metals missed by 0.4 eV per atom on average, and a compound carries its elements' errors in proportion.", "The states at the Fermi level are averaged over about 0.1 eV.", "The formation energy is relative to bcc Ta, ferromagnetic bcc Fe and ferromagnetic fcc Co (lower in r²SCAN than its usual form).", "Our list of phases has no other structure of this formula, so none was compared.", "r²SCAN puts the magnetic metals Cr, Fe and Co too low in energy beside many of their compounds, so one that has been made can seem unstable, most of all where that element is among its competing phases. In our tests, the formation energies of CoSb, Co₂P, Zr₂Co, HfCo₂, FeGe, FeSi and Cr₃Si lay about 0.1 to 0.2 eV per atom above measured ones, but those of Pt's alloys with Cr or Fe (CrPt₃, FePt, FePt₃ and Fe₃Pt) lay about as far below.", "r²SCAN can give a metal moments that are too large, or that the real one lacks, and can choose the wrong order."], "structure": {"cell": {"a": 6.697}, "sites": [["Ta", "4a", 0, 0, 0], ["Fe", "16e", 0.6249, 0.6249, 0.6249], ["Co", "4c", 0.25, 0.25, 0.25]], "relaxed_in": "r²SCAN", "before_relaxation": {"source": "a calculated one from the Alexandria database", "space_group": "F-43m", "cell": {"a": 6.643}, "sites": [["Ta", "4a", 0, 0, 0], ["Fe", "16e", 0.6248, 0.6248, 0.6248], ["Co", "4c", 0.25, 0.25, 0.25]]}}, "values": {"formation_energy_eV_per_atom": 0.035, "energy_above_hull_meV_per_atom": 159, "cohesive_energy_eV_per_atom": 5.19, "band_gap_eV": 0.0, "states_at_fermi_level_per_eV_per_atom": 1.13, "unenhanced_sommerfeld_coefficient_mJ_per_K2_per_mol_of_atoms": 2.66, "density_g_per_cm3": 10.25, "volume_Å3_per_atom": 12.51, "magnetic_order": "ferrimagnetic", "kind_of_order_is_decided_in_this_method": true, "net_moment_μB_per_formula_unit": 9.93, "formation_energy_with_spin_orbit_eV_per_atom": 0.033, "band_gap_with_spin_orbit_eV": 0.0, "states_at_fermi_level_with_spin_orbit_per_eV_per_atom": 1.05, "dimensions_of_bonding": 3, "is_polar": false, "nearest_neighbours_Å": {"Fe–Fe": 2.36, "Fe–Co": 2.78, "Ta–Fe": 2.78}, "neighbours": {"Ta": "12 Fe at 2.78 Å and 4 Co at 2.90 Å", "Fe": "6 Fe (3 at 2.36 and 3 at 2.37 Å), 3 Co at 2.78 Å and 3 Ta at 2.78 Å [icosahedron]", "Co": "12 Fe at 2.78 Å and 4 Ta at 2.90 Å"}, "lowest_mixture_of_other_formulas": [{"formula": "TaFe2", "space_group": "P6_3/mmc", "share_of_atoms": 0.5, "formation_energy_eV_per_atom": -0.083, "structure_is_from": "the Materials Project"}, {"formula": "Fe5Co3", "space_group": "Im-3m", "share_of_atoms": 0.267, "formation_energy_eV_per_atom": -0.182, "structure_is_from": "the Materials Project"}, {"formula": "Fe5Co2", "space_group": "R-3m", "share_of_atoms": 0.233, "formation_energy_eV_per_atom": -0.146, "structure_is_from": "Alexandria"}], "energy_above_that_mixture_meV_per_atom": 159}, "run_times": {"relaxation_and_ground_state": ["The learned potential PET-OMat, first guess at the structure, which DFT may not use (6 atoms): 7 s on 4 vCPUs (Intel Xeon).", "r²SCAN single point, 2 runs (6 atoms, spin-polarised): 14 s (5×5×5 k-mesh) and 26 s (9×9×9 k-mesh, light settings) on 4 vCPUs (AMD EPYC).", "r²SCAN relaxation (6 atoms, 8×8×8 k-mesh, spin-polarised, 8 steps): 26 s on 4 vCPUs (AMD EPYC).", "r²SCAN relaxation, 3 runs (spin-polarised): from 10 s (6 atoms, 11×11×11 k-mesh, 5 steps) to 61 s (12 atoms, 256 k-points, 10 steps) on 16 vCPUs (AMD EPYC), summing to 94 s.", "r²SCAN single point, 10 runs: from 7 s (6 atoms, 9×9×9 k-mesh, light settings) to 42 s (12 atoms, 432 k-points, spin-polarised, light settings) on 4 vCPUs (AMD EPYC), summing to 3.5 min.", "r²SCAN single point, 5 runs (12 atoms, spin-polarised): from 9 s to 29 s (both of those: 432 k-points, light settings) on 16 vCPUs (AMD EPYC), summing to 84 s.", "r²SCAN single point with band energies (6 atoms, 11×11×11 k-mesh, bands at 108 k-points, spin-polarised): 32 s on 4 vCPUs (AMD EPYC).", "r²SCAN single point with density of states (6 atoms, 6×6×6 k-mesh, 12×12×12 k-mesh for the density of states, spin-polarised): 18 s on 4 vCPUs (AMD EPYC).", "r²SCAN+SOC single point with density of states (6 atoms, 6×6×6 k-mesh, 12×12×12 k-mesh for the density of states): 24 s on 16 vCPUs (AMD EPYC).", "Together these used 76 vCPU-minutes."]}}